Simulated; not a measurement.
{"formula": "SrCa12Zn6", "space_group": "Im-3", "property": "relaxed structure and formation energy", "method": {"name": "r²SCAN", "program": "dft", "known_error": "On alloys and other crystals with few anions or none in our tests, it missed measured formation enthalpies by 0.05 eV per atom and volumes by 1.5% on average. Its competing phases and elements may have used any of our builds. Put on one zero, their energies agreed within 0.13 meV per atom in nine of ten, but about one magnetic run in fifty ended in another state."}, "notes": ["A learned potential took the relaxation's first steps, and DFT finished it. No distortion of lower symmetry was looked for, except any that an order of spins or orbitals brings, so the crystal may be unstable against one.", "The hull is built from a list of measured and predicted phases of these elements, in the same method. Most of those were relaxed by a learned potential and then loosely by DFT, which in a few left the potential's cell as it was.", "The states at the Fermi level are averaged over about 0.1 eV.", "The formation energy is relative to fcc Sr (ferromagnetic in r²SCAN, unlike the real metal; the moments lower that metal by about 8 meV per Sr atom), fcc Ca and hcp Zn.", "Our list of phases has no other structure of this formula, so none was compared."], "structure": {"cell": {"a": 10.858}, "sites": [["Sr", "2a", 0, 0, 0], ["Ca", "24g", 0, 0.1912, 0.306], ["Zn", "12e", 0.1129, 0, 0.5]], "relaxed_in": "r²SCAN", "before_relaxation": {"source": "a calculated one from the Alexandria database", "space_group": "Im-3", "cell": {"a": 10.844}, "sites": [["Sr", "2a", 0, 0, 0], ["Ca", "24g", 0, 0.1913, 0.3026], ["Zn", "12e", 0.1155, 0, 0.5]]}}, "values": {"formation_energy_eV_per_atom": -0.108, "energy_above_hull_meV_per_atom": 54, "cohesive_energy_eV_per_atom": 1.98, "band_gap_eV": 0.0, "states_at_fermi_level_per_eV_per_atom": 0.76, "unenhanced_sommerfeld_coefficient_mJ_per_K2_per_mol_of_atoms": 1.8, "density_g_per_cm3": 2.49, "volume_Å3_per_atom": 33.68, "magnetic_order": "none", "dimensions_of_bonding": 3, "is_polar": false, "nearest_neighbours_Å": {"Zn–Zn": 2.45, "Ca–Zn": 2.99, "Sr–Ca": 3.92}, "neighbours": {"Sr": "12 Ca at 3.92 Å [icosahedron]", "Ca": "3 Zn (1 at 2.99 and 2 at 3.20 Å) and 1 Sr at 3.92 Å", "Zn": "1 Zn at 2.45 Å and 6 Ca (2 at 2.99 and 4 at 3.20 Å)"}, "shortest_distances_of_other_pairs_Å": {"Ca–Ca": 3.96}, "lowest_mixture_of_other_formulas": [{"formula": "Ca2Zn", "space_group": "I4/mmm", "share_of_atoms": 0.947, "formation_energy_eV_per_atom": -0.171, "structure_is_by_analogy": true}, {"formula": "Sr", "share_of_atoms": 0.053}], "energy_above_that_mixture_meV_per_atom": 54}, "notes_on_the_results": {"notes": ["No lower state came from starting with parallel spins."]}, "run_times": {"relaxation_and_ground_state": ["The learned potential PET-MAD, first guess at the structure, which DFT may not use (19 atoms): 8 s on 4 vCPUs (Intel Xeon).", "r²SCAN single point, 2 runs (19 atoms): 18 s (4×4×4 k-mesh, light settings) and 93 s (3×3×3 k-mesh, spin-polarised) on 4 vCPUs (Intel Xeon).", "r²SCAN single point, 3 runs (19 atoms): from 6 s (6×6×6 k-mesh) to 12 s (4×4×4 k-mesh, spin-polarised, light settings) on 16 vCPUs, summing to 28 s.", "r²SCAN relaxation (19 atoms, 4×4×4 k-mesh, 4 steps): 13 s on 16 vCPUs (Intel Xeon).", "r²SCAN single point with band energies (19 atoms, 5×5×5 k-mesh, bands at 38 k-points): 30 s on 16 vCPUs (Intel Xeon).", "Together these used 27 vCPU-minutes."]}}